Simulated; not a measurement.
{"formula": "BiSnSbO6", "space_group": "P312", "property": "point defect", "of": {"defect": "Si on Sb's site"}, "method": {"name": "HSE06 supercell at one k-point, with the atoms held where r²SCAN left them after a search in PBEsol, and corrected for its size", "program": "VASP 6.6.1, with our DFT code for the band gap and the permittivities, and pydefect 0.10.1 for the correction", "known_error": "Only two deep acceptors' levels were checked, which were 0.06 and 0.13 eV deeper than measured; it binds localised holes less deeply than our study in r²SCAN, by up to 2 eV in the widest gaps."}, "notes": ["Charges from +1 to −1 were calculated, in a supercell of 72 atoms whose images lie 9.9 Å apart. There, at one mean-value k-point, away from Γ, VASP relaxed nine defect structures with PBEsol, and then, with r²SCAN, the best at each charge that the defect held. A relaxation stops, often at its first step in the second functional, once it is predicted to gain under 4 meV more in the first or 8 meV in the second, and that gain is counted. One that runs out of steps may have up to 50 meV left. The size correction (after Kumagai and Oba) uses a static permittivity of 23 to 25 by axis.", "Only the nearest neighbours are listed, so longer bonds may be left out.", "In such a compound of Bi, HSE06's gap may be too wide as well as too narrow, and the levels' depths err with it.", "The remaining notes are on the crystal's structure and ground state.", "With spin–orbit coupling a gap in r²SCAN is usually too narrow, so it needn't be nearer the real one than the gap without."], "caution": "Some of these results are doubtful; see the notes after them.", "values": {"host_band_gap_eV": 3.45, "stable_charges": [0, -1], "further_charges_may_be_stable": true, "transition_levels": [{"charges": "0/-1", "above_valence_band_eV": null, "below_conduction_band_eV": null}]}, "structure": {"cell": {"a": 5.357, "c": 4.965}, "sites": [["Bi", "1a", 0, 0, 0], ["Sn", "1d", "1/3", "2/3", 0.5], ["Sb", "1f", "2/3", "1/3", 0.5], ["O", "6l", 0.3697, 0.01, 0.2791]], "relaxed_in": "r²SCAN", "starting_structure": "a calculated one, made by putting other elements into a structure from the Materials Project or the Crystallography Open Database and relaxing it with the learned potential PET-OMat"}, "ground_state": {"method": "r²SCAN", "program": "our DFT code", "energy_above_hull_meV_per_atom": 30, "magnetic_order": "none"}, "notes_on_the_results": {"notes": ["VASP then ran HSE06 on two of the defect's structures and on the perfect cell, with the atoms held. Those are the states that were stable in r²SCAN or might become so, and the hybrid hasn't tested any other charge. The valence-band top is the perfect cell's highest level, moved by r²SCAN's step from its k-point to the true top, and the gap of 3.4 eV is HSE06's by our DFT code. These values leave out spin–orbit coupling, which narrows the ground state's gap by 0.39 eV.", "As the Fermi level rises through the gap, the defect's charge goes from 0 to −1. (0/−1) isn't settled: at a charge of 0, the study in r²SCAN, with self-interaction taken out, traps its hole, and the hybrid binds it less than that study does, and by under 0.6 eV if at all, on a structure from that study. It isn't known whether the defect can turn positive.", "Counting from the valence-band top, the study from r²SCAN's energies, in the same gap, has (0/−1) at 0.60 eV. That study's energy at a charge of 0 isn't plain r²SCAN's, whose self-interaction tends to spread a carrier. The trapped hole's energy is taken from its orbital, as calculated in the same structure without that carrier.", "At a charge of −1, it has 6 O at 1.82 Å, where Sb had 6 O at 1.99 Å.", "With self-interaction taken out, the study in r²SCAN traps a hole 0.60 eV from the valence-band top, at a charge of 0. Methods can differ by half an eV or more on such a carrier, even on one structure.", "These further numbers aren't settled. A state at a charge of 0 isn't counted, since a carrier is bound less than in r²SCAN with its self-interaction taken out. If it is counted, then by HSE06's own states, at 0 and −1, (0/−1) lies 0.14 eV above the valence-band top.", "No starting structure put a second hole into the first one's distortion, so a state with two may lie lower than any here, which would deepen its level or add one.", "Another form of this crystal is 1 meV per atom lower, so this one may be unstable to a distortion that this supercell can't hold.", "The remaining notes are on the crystal's structure and ground state.", "Without spin–orbit coupling, a wide gap in r²SCAN of an oxide of Bi is typically within about 10% of the measured edge of absorption."]}, "run_times": {"this_property": ["Our DFT code, r²SCAN single point (9 atoms, 96 k-points): 7 s on 4 vCPUs (AMD EPYC).", "Our DFT code, HSE06 single point with band energies (9 atoms, 96 k-points, bands at 2 k-points): 46 s on 16 vCPUs (Intel Xeon).", "Our DFT code, r²SCAN single point with band energies (9 atoms, 150 k-points, bands at 4 k-points): 14 s on 4 vCPUs (Intel Xeon).", "Our DFT code, r²SCAN DFPT Γ-point phonons, permittivity and Born charges with their ground state (9 atoms, 96 k-points, further k-points of its own for the field's response): 39 s on 16 vCPUs (Intel Xeon).", "pydefect, finite-size charge corrections, 13 runs: 2 to 4 s each on 4 vCPUs (AMD EPYC), summing to 37 s.", "Its runs, timed or not, include those on the perfect crystal, and the semilocal search for the defect's structures."]}}